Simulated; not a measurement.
{"material": "amorphous SiO₂/largely crystalline HfO₂ with an oxide layer of W, at 3.6×10¹⁴ cations/cm²", "family": "thinner and thicker dipole layers between amorphous silica and largely crystalline hafnia", "design": {"dopant": "W", "codopant": null, "share": 50, "cations": 4}, "added_cations_1e14_per_cm2": {"W": 3.63}, "method": "Learned potentials made this structure. NEP89 quenched the two films, and PET-MAD relaxed them, and then, with every mass set to 25 u, melted the middle of the stack at 5000 K, held it at 3200 K for 4.5 ps, cooled it to 1400 K in 9 ps and then to 100 K, and relaxed it. r²SCAN at 500 eV (PAW, Γ point, dipole correction) then relaxed it for up to 12 steps, towards 0.12 eV/Å. Atoms tagged 0 stayed where the potentials put them, and those tagged 2 moved as one body. The undoped stacks' and crystalline oxides' values were calculated beforehand in the DFT code, with the same PAW files. A threshold shift is the vacuum step of a blank, which is the same stack with a layer of HfO₂, less this stack's. The blank's layer has as many cations as this one. What HSE06 adds to the blank is taken from a blank with eight. No cell was tested for whether bonds still join the silica to the hafnia.", "check_against_measurements": "At this dose the method failed its check. With La, Al and Y, mean shifts from the blank were 0.165 V off, where predicting no shift gives 0.166, though the three came out in the measured order. From the stack with no layer, which wasn't the check's zero, they were 0.05 V off. The measured values were interpolated or scaled from other doses, and the other elements and quantities are unchecked at this one. No measured shift was compared for W.", "limits": "There is no silicon channel, gate metal or fixed charge, and the layer was put at the interface by hand. The potentials have no explicit long-range electrostatics. PET-MAD's energies favour large dipoles more than r²SCAN's do, so it probably exaggerates differences between layers. The slab's free faces can set its gap. The melt's height is fixed by an assumed volume for each oxide, which the added thickness mostly repeats.", "note": "This is one small glass. Its step scatters from glass to glass by 0.6 to 1.2 V, depending on the layer, so only the mean of many is a prediction. A state's shares are as the DFT code divides it among the atoms, and another division would give other shares.", "zero_of_the_shifts": "The blank only adds HfO₂ to HfO₂, which should shift nothing, yet its vacuum step lies 0.21 ± 0.05 V from that of the stack with no layer, for an unknown cause. So the zero of these shifts is unsure by about that much, and those from the blank were mostly more negative than the measured ones. This layer's mean shift is negative from the blank and positive from the stack with no layer, so the calculation doesn't show which way it moves a threshold.", "threshold_shift_of_all_cells_V": {"mean": -0.189, "standard_error": 0.075, "cells": 126, "mean_from_the_stack_with_no_layer": 0.023}, "r2SCAN": {"vacuum_step_hafnia_less_silica_eV": -1.109, "slab_gap_eV": 2.802, "highest_filled_state_shares": {"O": 0.93, "Si": 0.0, "Hf": 0.06, "W": 0.0}, "lowest_empty_state_shares": {"O": 0.39, "Si": 0.01, "Hf": 0.03, "W": 0.57}, "threshold_shift_V": -0.846, "largest_force_left_eV_per_angstrom": 0.084, "dopants": {"W": {"effective_coordination_number": 4.51, "oxygen_bond_angstrom": 1.828, "share_of_its_oxygens_on_Si": 0.22, "share_of_its_oxygens_on_Hf": 0.56}}, "Si_O_Si_bridges": 45, "oxygens_on_one_Si": 6, "O_O_bonds": 0}, "structure_from_the_learned_potentials": {"cell_angstrom": [10.5, 10.5, 29.0], "elements": "O O O O O Si O Si O O O O Si O Si O Si O Si O O O O Si O Si Si Si O Si O O O Si O Si Si O Si Si O O Si O O Si O Si O O O O O O O Si Si O O O O Si O O O O O O Si O O Si O O O O Hf O Hf Hf Hf Hf O O O O O O O Hf O O O O O O Hf O Hf Hf O O O O O O Hf O O O O Hf O Hf O O O Hf O Hf O O O O Hf O O O O O Hf Hf Hf O O Hf Hf O O Hf O Hf Hf Hf O O W W O O O O O O O O O W O W", "tags": "1110100010101001100111111110100100011111110100100011001110100000010000101121112222212122212111212212111121221121212122222211221222121111121121121111111111111111", "positions_angstrom": [[4.762, 1.0, 10.918], [2.288, 7.776, 10.11], [4.658, 5.867, 12.199], [7.817, 4.798, 8.192], [0.266, 4.0, 12.201], [1.522, 1.25, 6.441], [5.402, 3.393, 7.935], [4.64, 0.647, 6.572], [7.369, 8.612, 14.462], [2.52, 8.545, 5.621], [4.522, 4.644, 9.918], [1.077, 5.396, 6.922], [4.767, 0.025, 9.616], [9.558, 6.74, 8.153], [8.636, 4.002, 7.036], [9.603, 0.883, 9.564], [2.867, 8.213, 14.159], [3.071, 0.876, 6.327], [10.462, 2.067, 8.795], [2.931, 9.69, 14.836], [2.167, 8.347, 12.695], [7.532, 6.994, 9.72], [4.205, 1.037, 13.526], [10.055, 5.4, 11.821], [9.363, 0.728, 12.162], [1.296, 8.066, 11.368], [3.917, 0.479, 15.032], [1.106, 8.886, 6.339], [6.229, 7.942, 11.87], [4.436, 5.568, 5.94], [0.708, 10.421, 5.878], [0.73, 2.921, 9.942], [4.964, 9.688, 5.939], [10.241, 6.297, 6.734], [1.336, 2.779, 5.836], [6.962, 8.343, 10.469], [4.091, 4.59, 11.46], [8.243, 9.334, 10.713], [3.958, 1.772, 12.124], [9.531, 10.299, 10.803], [2.484, 4.548, 11.313], [9.268, 5.133, 10.417], [2.011, 4.146, 6.468], [0.35, 9.359, 10.996], [1.316, 8.785, 7.965], [4.153, 4.334, 8.42], [2.328, 2.009, 11.857], [5.995, 3.208, 6.411], [0.04, 7.7, 5.956], [4.352, 5.691, 7.561], [0.438, 6.722, 11.592], [8.948, 9.369, 16.387], [7.597, 3.036, 6.305], [9.241, 5.176, 6.066], [3.19, 10.105, 9.59], [1.455, 3.297, 11.333], [5.501, 6.991, 12.977], [9.753, 3.099, 7.777], [5.844, 9.301, 9.741], [5.626, 4.54, 5.546], [3.855, 8.33, 7.86], [4.02, 8.399, 6.23], [4.667, 7.1, 5.494], [5.421, 1.825, 5.807], [1.115, 1.322, 7.986], [4.394, 7.695, 13.953], [2.792, 3.655, 7.821], [5.012, 0.698, 8.157], [2.661, 8.774, 8.882], [3.067, 4.83, 5.426], [4.625, 3.248, 12.165], [8.626, 5.834, 9.122], [3.062, 1.42, 15.984], [7.867, 0.724, 14.842], [2.201, 2.023, 23.573], [3.745, 5.318, 17.805], [3.916, 9.312, 19.455], [5.799, 0.408, 19.938], [7.451, 8.42, 23.146], [2.199, 5.834, 22.05], [0.451, 8.422, 23.148], [0.451, 3.17, 23.148], [7.451, 6.947, 21.758], [6.585, 8.221, 16.951], [0.45, 9.672, 21.563], [1.84, 7.586, 15.257], [0.451, 1.699, 21.758], [5.702, 7.276, 23.572], [0.451, 4.422, 21.565], [5.556, 6.743, 18.1], [9.199, 9.714, 23.519], [3.824, 7.862, 17.938], [2.047, 8.248, 19.649], [2.354, 5.605, 19.928], [9.2, 2.023, 23.571], [2.211, 2.958, 19.695], [3.951, 8.42, 23.149], [7.45, 1.698, 21.757], [5.574, 1.508, 18.113], [5.7, 5.834, 22.05], [9.233, 5.574, 19.931], [8.942, 3.067, 19.321], [5.523, 5.612, 19.865], [7.449, 5.745, 18.124], [2.2, 7.274, 23.574], [8.986, 8.266, 19.181], [5.7, 0.585, 22.047], [9.2, 7.274, 23.573], [8.798, 6.399, 15.962], [5.829, 8.356, 19.447], [3.948, 4.42, 21.567], [2.131, 6.734, 18.285], [7.45, 9.671, 21.562], [0.319, 3.8, 19.32], [3.949, 9.67, 21.564], [5.414, 10.448, 15.614], [2.198, 9.715, 23.522], [2.2, 0.585, 22.048], [0.451, 6.948, 21.759], [9.201, 0.586, 22.047], [5.7, 2.025, 23.572], [5.7, 4.466, 23.524], [9.835, 8.145, 14.2], [9.256, 0.191, 19.911], [7.45, 3.17, 23.148], [3.951, 1.698, 21.759], [6.714, 6.351, 13.843], [3.95, 6.947, 21.762], [7.448, 4.421, 21.565], [2.198, 4.465, 23.525], [7.471, 4.285, 19.538], [9.201, 5.835, 22.049], [7.498, 9.66, 19.474], [2.068, 0.293, 19.816], [3.874, 2.891, 17.81], [0.502, 9.072, 15.896], [3.834, 4.118, 19.534], [9.2, 4.464, 23.521], [4.03, 0.241, 18.109], [2.192, 1.51, 17.916], [5.701, 9.716, 23.521], [0.422, 9.531, 19.331], [9.302, 6.582, 18.14], [3.951, 3.17, 23.149], [0.482, 5.396, 18.037], [0.459, 7.869, 17.619], [8.466, 6.982, 14.346], [4.68, 4.094, 16.378], [9.094, 5.768, 13.082], [1.026, 10.295, 17.483], [5.811, 3.077, 19.384], [0.621, 2.619, 17.761], [7.134, 0.24, 17.7], [3.81, 4.031, 14.92], [0.25, 0.304, 14.771], [9.563, 2.804, 14.23], [5.979, 2.806, 16.464], [9.377, 1.14, 13.985], [5.621, 5.622, 16.29], [7.15, 9.629, 15.996]]}, "structure_after_r2SCAN": {"cell_angstrom": [10.5, 10.5, 29.0], "elements": "O O O O O Si O Si O O O O Si O Si O Si O Si O O O O Si O Si Si Si O Si O O O Si O Si Si O Si Si O O Si O O Si O Si O O O O O O O Si Si O O O O Si O O O O O O Si O O Si O O O O Hf O Hf Hf Hf Hf O O O O O O O Hf O O O O O O Hf O Hf Hf O O O O O O Hf O O O O Hf O Hf O O O Hf O Hf O O O O Hf O O O O O Hf Hf Hf O O Hf Hf O O Hf O Hf Hf Hf O O W W O O O O O O O O O W O W", "tags": "1110100010101001100111111110100100011111110100100011001110100000010000101121112222212122212111212212111121221121212122222211221222121111121121121111111111111111", "positions_angstrom": [[4.779, 1.046, 10.859], [2.293, 7.769, 10.099], [4.587, 5.904, 12.175], [7.817, 4.798, 8.192], [0.291, 4.02, 12.203], [1.522, 1.25, 6.441], [5.402, 3.393, 7.935], [4.64, 0.647, 6.572], [7.319, 8.638, 14.295], [2.52, 8.545, 5.621], [4.551, 4.649, 9.91], [1.077, 5.396, 6.922], [4.769, 0.023, 9.603], [9.558, 6.74, 8.153], [8.636, 4.002, 7.036], [9.593, 0.863, 9.51], [2.83, 8.181, 14.13], [3.071, 0.876, 6.327], [10.462, 2.067, 8.795], [2.804, 9.684, 14.767], [2.126, 8.306, 12.673], [7.533, 6.986, 9.715], [4.161, 0.97, 13.414], [10.05, 5.391, 11.779], [9.329, 0.767, 12.076], [1.272, 8.059, 11.334], [3.823, 0.466, 14.923], [1.106, 8.886, 6.339], [6.204, 7.946, 11.822], [4.436, 5.568, 5.94], [0.708, 10.421, 5.878], [0.702, 2.926, 9.941], [4.964, 9.688, 5.939], [10.241, 6.297, 6.734], [1.336, 2.779, 5.836], [6.957, 8.343, 10.435], [4.078, 4.604, 11.437], [8.239, 9.326, 10.677], [3.954, 1.788, 12.062], [9.521, 10.298, 10.756], [2.479, 4.558, 11.236], [9.28, 5.092, 10.379], [2.011, 4.146, 6.468], [0.342, 9.363, 10.966], [1.316, 8.785, 7.965], [4.153, 4.334, 8.42], [2.331, 2.027, 11.802], [5.995, 3.208, 6.411], [0.04, 7.7, 5.956], [4.352, 5.691, 7.561], [0.408, 6.72, 11.53], [8.876, 9.418, 16.222], [7.597, 3.036, 6.305], [9.241, 5.176, 6.066], [3.192, 10.102, 9.596], [1.453, 3.314, 11.307], [5.462, 7.016, 12.929], [9.753, 3.099, 7.777], [5.841, 9.299, 9.711], [5.626, 4.54, 5.546], [3.855, 8.33, 7.86], [4.02, 8.399, 6.23], [4.667, 7.1, 5.494], [5.421, 1.825, 5.807], [1.115, 1.322, 7.986], [4.381, 7.748, 13.909], [2.792, 3.655, 7.821], [5.012, 0.698, 8.157], [2.661, 8.774, 8.882], [3.067, 4.83, 5.426], [4.618, 3.264, 12.146], [8.626, 5.834, 9.122], [2.954, 1.458, 15.802], [7.739, 0.753, 14.684], [2.069, 2.029, 23.351], [3.614, 5.341, 17.578], [3.784, 9.332, 19.242], [5.676, 0.439, 19.708], [7.319, 8.427, 22.924], [2.067, 5.84, 21.829], [0.318, 8.428, 22.927], [0.319, 3.176, 22.926], [7.319, 6.954, 21.536], [6.529, 8.245, 16.794], [0.318, 9.678, 21.342], [1.836, 7.531, 15.245], [0.319, 1.705, 21.537], [5.57, 7.282, 23.35], [0.319, 4.428, 21.344], [5.446, 6.772, 17.913], [9.066, 9.721, 23.298], [3.724, 7.892, 17.727], [1.926, 8.263, 19.415], [2.221, 5.622, 19.686], [9.067, 2.029, 23.35], [2.086, 2.969, 19.486], [3.819, 8.426, 22.928], [7.317, 1.704, 21.536], [5.44, 1.527, 17.865], [5.568, 5.84, 21.828], [9.118, 5.584, 19.719], [8.84, 3.094, 19.101], [5.383, 5.627, 19.649], [7.324, 5.77, 17.934], [2.068, 7.28, 23.353], [8.846, 8.289, 18.988], [5.567, 0.591, 21.826], [9.068, 7.28, 23.352], [8.734, 6.383, 15.817], [5.702, 8.376, 19.252], [3.816, 4.426, 21.345], [2.011, 6.775, 18.028], [7.318, 9.677, 21.34], [0.209, 3.848, 19.095], [3.816, 9.676, 21.343], [5.304, 10.445, 15.508], [2.066, 9.722, 23.301], [2.068, 0.591, 21.827], [0.319, 6.955, 21.537], [9.068, 0.592, 21.825], [5.568, 2.031, 23.351], [5.568, 4.472, 23.303], [9.807, 8.155, 14.091], [9.123, 0.211, 19.698], [7.318, 3.176, 22.927], [3.818, 1.704, 21.538], [6.672, 6.339, 13.767], [3.818, 6.953, 21.54], [7.316, 4.427, 21.343], [2.065, 4.471, 23.303], [7.358, 4.286, 19.318], [9.068, 5.841, 21.828], [7.368, 9.688, 19.268], [1.938, 0.309, 19.619], [3.744, 2.93, 17.596], [0.453, 9.102, 15.735], [3.701, 4.148, 19.316], [9.068, 4.47, 23.3], [3.89, 0.273, 17.913], [2.058, 1.551, 17.732], [5.569, 9.722, 23.3], [0.287, 9.548, 19.135], [9.173, 6.609, 17.953], [3.818, 3.176, 22.928], [0.357, 5.445, 17.816], [0.31, 7.925, 17.435], [8.415, 7.01, 14.221], [4.53, 4.125, 16.154], [9.037, 5.778, 12.984], [0.905, 10.341, 17.307], [5.7, 3.103, 19.12], [0.516, 2.688, 17.524], [7.043, 0.294, 17.495], [3.629, 4.113, 14.708], [0.136, 0.379, 14.667], [9.417, 2.879, 14.133], [5.812, 2.82, 16.196], [9.271, 1.21, 13.884], [5.498, 5.633, 16.091], [7.092, 9.658, 15.838]]}, "run_times": ["melt and quench of 2 cells with the learned potential PET-MAD, 64 runs (160 atoms): 2,167 to 4,503 s each on 4 vCPUs (AMD EPYC, Intel Xeon).", "r²SCAN relaxation, 128 runs (160 atoms): 120 to 863 s each on 16 vCPUs (AMD EPYC, Intel Xeon).", "HSE06 single point, 4 runs (160 atoms): 440 to 1,287 s each on 16 vCPUs (AMD EPYC, Intel Xeon)."]}